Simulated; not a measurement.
{"material": "amorphous SiO₂/largely crystalline HfO₂ with an oxide layer of 75% P and 25% Ti", "family": "dipole layers between amorphous silica and largely crystalline hafnia", "design": {"dopant": "P", "codopant": "Ti", "share": 25}, "added_cations_1e14_per_cm2": {"P": 5.44, "Ti": 1.81}, "method": "Learned potentials made this structure. NEP89 quenched the two films, and PET-MAD relaxed them, and then, with every mass set to 25 u, melted the middle of the stack at 5000 K, held it at 3200 K for 4.5 ps, cooled it to 1400 K in 9 ps and then to 100 K, and relaxed it. r²SCAN at 500 eV (PAW, Γ point, dipole correction) then relaxed it for up to 12 steps, towards 0.12 eV/Å. Atoms tagged 0 stayed where the potentials put them, and those tagged 2 moved as one body. The undoped stacks' and crystalline oxides' values were calculated beforehand in the DFT code, with the same PAW files. A threshold shift is the vacuum step of a blank, which is the same stack with a layer of HfO₂, less this stack's. Each film's order is measured by the strongest Bragg peak of its outermost 12 cations, which is 1 in a perfect crystal. With only that many atoms, even a glass has a sizeable peak by chance. They are mostly atoms that are held during the melt, so either film can be less ordered nearer the layer. A cell counts only if a chain of bonds to oxygen joins the silica to the hafnia. By our own rule, a bond is within 1.25 times the sum of two covalent radii, or 3.1 Å for Ag, Cd, Hg, Tl, Pb, Bi and Po. This test wasn't applied to the blank's cells, or to those of the check against measurements. In trials with P alone, no chain of bonds joined the silica to the hafnia in 3 of 16 cells. The shift of such a cell is that of two separate faces with the oxide between them, and not of a bonded gate stack.", "check_against_measurements": "This method missed its check: for six elements, differences between mean shifts were 0.32 V off, where 0.25 was allowed and predicting no change gives 0.44. That supports a large change's direction, and not its size. The other quantities are unchecked. No measured shift was compared for P. Measured with Ti alone, in other stacks: about +0.25 V for 1 nm of its oxide (Maeng et al., Applied Physics Letters 96, 082905, 2010).", "limits": "There is no silicon channel, gate metal or fixed charge, and the layer was put at the interface by hand. The potentials have no explicit long-range electrostatics. PET-MAD's energies favour large dipoles more than r²SCAN's do, so it probably exaggerates differences between layers. The slab's free faces can set its gap. The melt's height is fixed by an assumed volume for each oxide, which the added thickness mostly repeats.", "zero_of_the_shifts": "The blank only adds HfO₂ to HfO₂, which should shift nothing, yet its vacuum step lies 0.26 ± 0.05 V from that of the stack with no layer, for an unknown cause. So the zero of these shifts is unsure by about that much, and those from the blank were mostly more negative than the measured ones.", "threshold_shift_of_all_cells_V": {"mean": -0.419, "standard_error": 0.09, "cells": 112, "mean_from_the_stack_with_no_layer": -0.178}, "left_out_of_the_mean_because": "the gap was under 0.2 eV", "r2SCAN": {"vacuum_step_hafnia_less_silica_eV": -5.41, "slab_gap_eV": 0.153, "highest_filled_state_shares": {"O": 0.95, "Si": 0.05, "Hf": 0.0, "P": 0.0, "Ti": 0.0}, "lowest_empty_state_shares": {"O": 0.2, "Si": 0.0, "Hf": 0.03, "P": 0.01, "Ti": 0.77}, "threshold_shift_V": 3.411, "largest_force_left_eV_per_angstrom": 0.087, "dopants": {"P": {"effective_coordination_number": 3.93, "oxygen_bond_angstrom": 1.539, "share_of_its_oxygens_on_Si": 0.08, "share_of_its_oxygens_on_Hf": 0.83}, "Ti": {"effective_coordination_number": 4.13, "oxygen_bond_angstrom": 1.881, "share_of_its_oxygens_on_Si": 0.0, "share_of_its_oxygens_on_Hf": 0.8}}, "strongest_Bragg_peak_of_the_outermost": {"Hf": 1.0, "Si": 0.62}, "fewest_bonds_to_cut_to_part_the_films": 3, "Si_O_Si_bridges": 47, "oxygens_on_one_Si": 3, "O_O_bonds": 0}, "structure_from_the_learned_potentials": {"cell_angstrom": [10.5, 10.5, 30.0], "elements": "O O O O Si O O Si O O O Si O O Si O O Si O O O O O O O O O O Si O Si O Si O O Si O Si O O O O Si O Si O O Si O O Si Si Si O O Si O O O O O Si Si O Si Si O Si Si Si O O O O O O O O O O O Hf Hf O Hf Hf O O O O O O O O O O O O O Hf O Hf O Hf O O O Hf O O O O Hf O O O O O Hf O Hf O Hf Hf Hf Hf Hf Hf Hf Hf O O O Hf Hf O O Hf O O O Hf O Hf O O O O O P P O O O O O P P O Ti O O O O Ti O O P O O P", "tags": "101111010100111100110011010010011000100010010101010101110000000101001001112111112221212111222121222222121211122211112212112111112122122222221112111111111111111111111111111", "positions_angstrom": [[1.271, 1.953, 9.861], [8.316, 8.392, 5.412], [4.883, 4.035, 11.721], [1.328, 0.38, 12.001], [1.382, 1.923, 11.496], [8.376, 7.354, 12.181], [6.318, 6.711, 5.234], [4.355, 2.533, 11.483], [1.421, 1.264, 5.488], [6.333, 0.383, 10.121], [6.534, 1.057, 5.913], [5.37, 5.598, 5.925], [3.824, 9.863, 10.111], [4.43, 5.037, 9.437], [6.945, 1.267, 12.649], [0.099, 2.768, 12.026], [9.181, 1.003, 5.554], [1.27, 0.757, 8.785], [7.278, 10.191, 12.313], [8.005, 2.195, 11.818], [0.269, 9.429, 5.688], [5.67, 9.144, 5.72], [6.613, 5.779, 10.91], [3.523, 7.488, 9.124], [2.613, 5.385, 7.529], [8.701, 4.697, 12.139], [7.86, 4.992, 8.09], [8.038, 2.604, 7.27], [5.006, 5.431, 10.916], [3.978, 0.631, 5.688], [2.709, 4.539, 6.144], [9.104, 6.179, 10.012], [3.94, 8.176, 10.633], [3.137, 3.019, 6.442], [5.168, 0.045, 7.986], [8.206, 8.943, 8.313], [1.06, 9.872, 9.617], [0.126, 0.5, 6.071], [1.202, 4.577, 5.552], [2.591, 0.856, 7.858], [2.8, 2.523, 11.985], [9.595, 8.329, 7.734], [6.825, 8.054, 5.995], [4.151, 6.662, 11.453], [2.78, 1.459, 6.357], [4.358, 1.961, 9.941], [8.992, 4.563, 5.75], [8.138, 5.982, 11.317], [10.44, 6.802, 5.76], [5.366, 1.612, 12.373], [10.389, 5.257, 6.233], [1.31, 9.476, 11.184], [3.793, 6.082, 8.369], [10.4, 8.742, 11.73], [9.318, 3.603, 9.863], [6.818, 9.536, 10.873], [3.939, 5.173, 5.257], [8.042, 10.459, 7.747], [7.034, 8.044, 7.624], [0.086, 0.824, 7.684], [4.993, 6.322, 7.326], [9.786, 8.22, 6.119], [7.77, 4.099, 6.74], [8.038, 8.957, 9.918], [9.235, 4.966, 8.959], [4.833, 0.448, 9.513], [6.305, 4.276, 6.082], [5.329, 0.082, 6.363], [9.156, 3.28, 11.472], [7.97, 1.132, 6.635], [10.423, 5.112, 7.867], [2.482, 8.439, 11.471], [0.71, 5.658, 16.276], [4.656, 3.562, 21.09], [5.838, 7.01, 24.712], [10.002, 7.013, 21.008], [6.157, 4.41, 15.752], [4.451, 2.252, 16.009], [4.983, 8.812, 19.103], [8.415, 5.622, 15.307], [8.6, 1.758, 22.95], [1.88, 8.755, 24.338], [4.467, 0.006, 23.239], [7.939, 2.45, 19.355], [9.714, 3.508, 23.239], [8.619, 7.032, 18.648], [5.878, 5.253, 22.756], [8.148, 4.981, 19.79], [2.326, 0.993, 20.409], [7.092, 7.066, 20.236], [8.28, 7.004, 24.764], [3.028, 0.006, 24.763], [3.351, 5.256, 22.951], [2.597, 7.773, 17.753], [0.587, 7.008, 24.71], [7.014, 0.954, 17.35], [5.838, 3.506, 24.714], [0.63, 8.754, 22.753], [3.028, 3.506, 24.766], [1.88, 5.256, 24.338], [8.279, 0.005, 24.763], [7.132, 8.755, 24.34], [4.787, 1.871, 19.184], [1.88, 1.754, 24.338], [4.758, 6.99, 21.154], [0.628, 5.256, 22.752], [10.308, 10.428, 21.074], [0.749, 8.676, 20.667], [4.607, 5.294, 19.193], [3.351, 1.757, 22.95], [8.602, 8.755, 22.949], [8.6, 5.257, 22.948], [6.564, 2.312, 15.939], [0.279, 8.15, 18.69], [7.322, 5.774, 17.575], [9.73, 0.515, 16.889], [8.279, 3.507, 24.766], [5.878, 1.748, 22.756], [6.029, 5.4, 20.68], [0.628, 1.747, 22.754], [9.922, 7.06, 15.355], [7.342, 0.277, 20.477], [7.131, 1.754, 24.34], [6.397, 8.955, 20.517], [3.659, 7.2, 19.394], [0.662, 5.267, 20.589], [6.033, 1.755, 20.71], [3.636, 10.493, 19.181], [4.465, 3.507, 23.243], [3.468, 3.504, 19.339], [3.028, 7.005, 24.764], [5.879, 8.754, 22.756], [4.838, 0.039, 21.053], [9.717, 0.007, 23.237], [7.131, 5.256, 24.341], [3.351, 8.756, 22.949], [0.588, 3.508, 24.708], [4.466, 7.008, 23.24], [5.838, 0.007, 24.712], [0.587, 0.006, 24.71], [8.055, 8.994, 19.041], [8.454, 0.456, 18.507], [9.713, 3.442, 20.994], [9.716, 7.006, 23.237], [0.046, 6.73, 13.342], [9.313, 8.624, 14.095], [2.088, 6.501, 20.441], [2.73, 2.01, 17.953], [2.645, 8.921, 20.177], [8.318, 3.574, 20.295], [0.874, 4.716, 17.436], [0.455, 3.293, 17.069], [1.752, 3.523, 20.451], [10.429, 1.52, 19.054], [0.815, 8.468, 16.173], [10.441, 5.279, 18.624], [9.71, 7.899, 12.806], [7.513, 4.896, 16.309], [4.033, 0.076, 17.142], [0.686, 1.385, 17.243], [5.619, 8.475, 10.952], [8.897, 7.681, 16.902], [8.118, 3.5, 16.676], [2.293, 4.721, 18.042], [0.774, 1.651, 20.676], [2.086, 1.176, 15.832], [7.184, 3.504, 21.348], [1.319, 8.614, 17.567], [1.616, 10.083, 18.012], [7.114, 1.582, 14.25], [3.387, 1.366, 16.618]]}, "structure_after_r2SCAN": {"cell_angstrom": [10.5, 10.5, 30.0], "elements": "O O O O Si O O Si O O O Si O O Si O O Si O O O O O O O O O O Si O Si O Si O O Si O Si O O O O Si O Si O O Si O O Si Si Si O O Si O O O O O Si Si O Si Si O Si Si Si O O O O O O O O O O O Hf Hf O Hf Hf O O O O O O O O O O O O O Hf O Hf O Hf O O O Hf O O O O Hf O O O O O Hf O Hf O Hf Hf Hf Hf Hf Hf Hf Hf O O O Hf Hf O O Hf O O O Hf O Hf O O O O O P P O O O O O P P O Ti O O O O Ti O O P O O P", "tags": "101111010100111100110011010010011000100010010101010101110000000101001001112111112221212111222121222222121211122211112212112111112122122222221112111111111111111111111111111", "positions_angstrom": [[1.305, 1.926, 9.897], [8.316, 8.392, 5.412], [4.833, 4.019, 11.754], [1.266, 0.326, 12.016], [1.409, 1.87, 11.519], [8.44, 7.24, 12.274], [6.318, 6.711, 5.234], [4.388, 2.492, 11.516], [1.421, 1.264, 5.488], [6.326, 0.345, 10.152], [6.534, 1.057, 5.913], [5.37, 5.598, 5.925], [3.826, 9.848, 10.132], [4.436, 5.039, 9.45], [7.04, 1.194, 12.523], [0.147, 2.757, 12.055], [9.181, 1.003, 5.554], [1.27, 0.757, 8.785], [7.315, 10.1, 12.29], [8.09, 2.096, 11.682], [0.269, 9.429, 5.688], [5.67, 9.144, 5.72], [6.597, 5.743, 10.986], [3.512, 7.474, 9.148], [2.613, 5.385, 7.529], [8.689, 4.602, 12.153], [7.86, 4.992, 8.09], [8.038, 2.604, 7.27], [4.982, 5.41, 10.933], [3.978, 0.631, 5.688], [2.709, 4.539, 6.144], [9.092, 6.147, 10.055], [3.937, 8.15, 10.636], [3.137, 3.019, 6.442], [5.168, 0.045, 7.986], [8.206, 8.943, 8.313], [1.076, 9.856, 9.6], [0.126, 0.5, 6.071], [1.202, 4.577, 5.552], [2.591, 0.856, 7.858], [2.846, 2.387, 12.062], [9.595, 8.329, 7.734], [6.825, 8.054, 5.995], [4.134, 6.64, 11.487], [2.78, 1.459, 6.357], [4.386, 1.934, 9.983], [8.992, 4.563, 5.75], [8.131, 5.902, 11.343], [10.44, 6.802, 5.76], [5.468, 1.629, 12.418], [10.389, 5.257, 6.233], [1.319, 9.45, 11.147], [3.793, 6.082, 8.369], [10.403, 8.665, 11.638], [9.373, 3.595, 9.849], [6.817, 9.471, 10.845], [3.939, 5.173, 5.257], [8.042, 10.459, 7.747], [7.034, 8.044, 7.624], [0.086, 0.824, 7.684], [4.993, 6.322, 7.326], [9.786, 8.22, 6.119], [7.77, 4.099, 6.74], [8.047, 8.911, 9.924], [9.235, 4.966, 8.959], [4.832, 0.424, 9.508], [6.305, 4.276, 6.082], [5.329, 0.082, 6.363], [9.215, 3.233, 11.428], [7.97, 1.132, 6.635], [10.423, 5.112, 7.867], [2.489, 8.43, 11.501], [1.34, 5.548, 16.17], [5.243, 3.37, 20.985], [6.449, 6.824, 24.592], [10.588, 6.829, 20.932], [6.758, 4.305, 15.591], [4.96, 2.213, 15.969], [5.527, 8.621, 18.955], [9.072, 5.418, 15.253], [9.212, 1.573, 22.83], [2.492, 8.57, 24.218], [5.078, -0.179, 23.119], [8.517, 2.246, 19.258], [10.326, 3.323, 23.119], [9.171, 6.884, 18.449], [6.49, 5.067, 22.636], [8.71, 4.784, 19.669], [2.939, 0.873, 20.273], [7.692, 6.891, 20.184], [8.891, 6.819, 24.644], [3.639, -0.18, 24.643], [3.963, 5.071, 22.831], [3.128, 7.627, 17.656], [1.198, 6.822, 24.59], [7.53, 0.813, 17.237], [6.449, 3.32, 24.594], [1.241, 8.569, 22.633], [3.64, 3.32, 24.646], [2.491, 5.07, 24.218], [8.89, -0.18, 24.643], [7.744, 8.569, 24.22], [5.362, 1.7, 19.067], [2.492, 1.568, 24.219], [5.328, 6.808, 21.026], [1.24, 5.071, 22.632], [10.926, 10.245, 20.97], [1.354, 8.477, 20.545], [5.184, 5.103, 19.089], [3.962, 1.572, 22.83], [9.214, 8.57, 22.829], [9.211, 5.071, 22.828], [7.046, 2.209, 15.812], [0.822, 8.041, 18.574], [7.879, 5.627, 17.462], [10.277, 0.398, 16.747], [8.89, 3.322, 24.646], [6.49, 1.562, 22.636], [6.618, 5.229, 20.548], [1.239, 1.562, 22.634], [10.495, 6.905, 15.163], [7.93, 0.076, 20.373], [7.742, 1.569, 24.22], [6.956, 8.765, 20.354], [4.215, 7.015, 19.246], [1.232, 5.113, 20.445], [6.627, 1.56, 20.578], [4.198, 10.33, 19.023], [5.077, 3.322, 23.123], [4.022, 3.317, 19.258], [3.64, 6.82, 24.644], [6.49, 8.568, 22.636], [5.428, -0.142, 20.931], [10.328, -0.179, 23.117], [7.742, 5.07, 24.221], [3.962, 8.57, 22.829], [1.199, 3.322, 24.588], [5.078, 6.822, 23.12], [6.45, -0.178, 24.592], [1.198, -0.179, 24.59], [8.514, 8.817, 18.85], [8.97, 0.28, 18.32], [10.293, 3.262, 20.868], [10.328, 6.821, 23.117], [0.25, 6.609, 13.134], [9.621, 8.463, 14.094], [2.628, 6.4, 20.341], [3.266, 1.856, 17.864], [3.234, 8.775, 20.06], [8.891, 3.384, 20.18], [1.443, 4.606, 17.326], [1.023, 3.181, 16.975], [2.326, 3.375, 20.392], [11.024, 1.353, 18.935], [1.368, 8.335, 16.037], [10.987, 5.174, 18.498], [9.825, 7.782, 12.726], [8.101, 4.728, 16.204], [4.587, -0.036, 16.99], [1.236, 1.268, 17.089], [5.616, 8.427, 10.96], [9.49, 7.541, 16.751], [8.645, 3.329, 16.623], [2.836, 4.596, 18.019], [1.353, 1.474, 20.542], [2.632, 1.077, 15.714], [7.775, 3.309, 21.25], [1.865, 8.482, 17.429], [2.181, 9.947, 17.868], [7.402, 1.474, 14.129], [3.926, 1.26, 16.508]]}, "notes_on_the_results": {"note": "This is one small cell. Its step scatters from cell to cell by 0.6 to 1.2 V, depending on the layer, so only the mean of many is a prediction. A state's shares are as the DFT code divides it among the atoms, and another division would give other shares. In 32 of the 112 cells in the mean, cutting 3 bonds or fewer would part the two films. The other 80 have a mean shift of −0.44 ± 0.11 V."}, "run_times": ["melt and quench of 2 cells with the learned potential PET-MAD, 64 runs (171 atoms): 2,286 to 6,537 s each on 4 vCPUs (AMD EPYC, Intel Xeon).", "r²SCAN relaxation, 127 runs (171 atoms): 95 to 1,172 s each on 16 vCPUs (AMD EPYC, Intel Xeon).", "HSE06 single point, 3 runs (171 atoms): 509 to 821 s each on 16 vCPUs (AMD EPYC, Intel Xeon)."]}